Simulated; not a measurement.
{"formula": "CuIn5Se8", "space_group": "P-42m", "property": "Bader charges", "method": {"name": "r²SCAN+rVV10, with Bader's analysis of the density", "program": "our DFT code", "known_error": "In our tests on over 100 crystals, our DFT code's and VASP's mean charges of an element differed by 0.01 e in the median, and by about 0.3 e at most, in perchlorates, where our DFT code's match a calculation with all the electrons."}, "notes": ["Sites are numbered by element in the order of the structure's list, and are given only where an element's atoms differ by 0.05 e or more.", "A Bader charge is not an oxidation state: in a salt it's usually smaller, and in an alloy it also counts how the atoms share the space.", "Our own script averages the atoms' charges, and gives any maximum of the density on a bond between two like atoms of a non-metal or metalloid to those atoms.", "The remaining notes are on the crystal's structure and ground state.", "r²SCAN+rVV10 puts Cu's and Ag's filled d levels too high, so such a compound's gap is typically 0.6 to 1.1 eV too narrow, and can close."], "values": {"mean_charges_e": {"Cu": 0.4, "In": 1.11, "Se": -0.74}, "charges_of_unlike_sites_e": {"Se1": -0.77, "Se2": -0.71}, "mean_basin_volumes_Å3": {"Cu": 15.6, "In": 21.1, "Se": 33.0}}, "structure": {"cell": {"a": 5.78, "c": 11.51}, "sites": [["Cu", "1a", 0, 0, 0], ["In", "1b", 0.5, 0.5, 0.5], ["In", "4m", 0, 0.5, 0.2378], ["Se", "4n", 0.2263, 0.2263, 0.3842], ["Se", "4n", 0.2583, 0.2583, 0.8963]], "relaxed_in": "r²SCAN+rVV10", "starting_structure": "a calculated one from the Materials Project"}, "ground_state": {"method": "r²SCAN+rVV10", "program": "our DFT code", "energy_above_hull_meV_per_atom": 1, "magnetic_order": "none"}, "run_times": {"this_property": ["Our DFT code, r²SCAN+rVV10 single point with Bader charges (14 atoms, 100 k-points): 52 s on 4 vCPUs (AMD EPYC)."]}}